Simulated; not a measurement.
{"formula": "YTaO4", "space_group": "P2_1/c", "property": "surface energy and band edges", "of": {"face": "(1 1 -1)", "termination": "O, with O at 0.16 Å and O at 1.25 Å beneath it as cut"}, "method": {"name": "r²SCAN on a slab, with HSE06 for the band edges that are marked so", "program": "dft", "known_error": "In our tests on ten faces, ionisation energies were on average 0.4 eV off in HSE06 and 0.8 in r²SCAN, and up to 1.1 and 1.7 too low (MgO), and seven faces' affinities 0.3 and 0.4 eV off on average, and up to 0.9 and 1.2; the surface energy is untested."}, "notes": ["The cut breaks 4.4 Ta–O (2.04 Å) and 4.4 Y–O (2.21 Å) bonds per nm², for the two new faces together.", "The slab is bare and stoichiometric. A learned potential (PET-OMat) chose its cut and starting positions, from which r²SCAN relaxed it, with its middle held. A reconstruction may have been missed.", "The values leave out spin–orbit coupling.", "The remaining notes are on the crystal's structure and ground state.", "In a wide-gap oxide of Ti, V, Nb, Ta, Mo or W, the gap in r²SCAN is typically 0 to 15% below the measured edge of absorption, by our tests."], "caution": "Some of these results are doubtful; see the notes after them.", "values": {"surface_energy_J_per_m2": 0.86, "ionisation_energy_eV": 7.04, "electron_affinity_eV": 3.77, "ionisation_energy_hse06_eV": 7.78, "electron_affinity_hse06_eV": 3.48, "gap_at_face_eV": 3.27, "tensile_surface_stress_averaged_over_directions_N_per_m": 1.3, "outer_atoms_move_out_from_slab_middle_A": {"O": 0.0}}, "structure": {"cell": {"a": 5.847, "b": 4.958, "c": 5.769, "beta": 110.11}, "sites": [["Y", "2a", 0, 0, 0], ["Ta", "2d", 0.5, 0, 0.5], ["O", "4e", 0.1766, 0.1584, 0.3821], ["O", "4e", 0.3793, 0.715, 0.6844]], "relaxed_in": "r²SCAN", "starting_structure": "a calculated one from the Alexandria database", "slab": {"atoms": 60, "thickness_A": 17.2, "surface_cell": {"a": 6.65, "b": 7.61, "gamma": 115.4}}}, "ground_state": {"method": "r²SCAN", "program": "dft", "energy_above_hull_meV_per_atom": 83, "magnetic_order": "none"}, "notes_on_the_results": {"notes": ["The surface energy isn't converged with thickness: a thinner slab gives 0.95 J/m².", "The surface stress isn't converged with thickness: a thinner slab gives 1.6 N/m.", "The remaining notes are on the crystal's structure and ground state.", "The crystal lies 83 meV per atom above another structure of this formula, a measured one (COD 1535553) in space group P2/c."]}, "run_times": {"this_property": ["The learned potential PET-OMat, first guess at the structure, which DFT may not use (12 atoms): 13 s on 4 vCPUs (AMD EPYC).", "The learned potential PET-OMat, screening and relaxations of candidate slabs, 3 runs (at most 128 atoms): from 40 s (1 face) to 11 min (12 faces) on 16 vCPUs, summing to 13 min.", "r²SCAN relaxation in a fixed cell, 6 runs (cell with vacuum): from 9 s (24 atoms, 12 k-points, 6 steps) to 50 s (60 atoms, 9 k-points, 8 steps) on 16 vCPUs, summing to 2.5 min.", "r²SCAN single point, 5 runs (cell with vacuum): from 13 s (36 atoms, 12 k-points) to 52 s (60 atoms, 16 k-points) on 16 vCPUs, summing to 2.3 min.", "r²SCAN single point, 7 runs: from 16 s (12 atoms, 84 k-points) to 69 s (36 atoms, 9 k-points, cell with vacuum) on 4 vCPUs (Intel Xeon), summing to 4.4 min.", "r²SCAN single point with band energies, 3 runs (cell with vacuum): from 43 s (36 atoms, 20 k-points, bands at 28 k-points) to 77 s (60 atoms, 12 k-points, bands at 20 k-points) on 16 vCPUs, summing to 2.8 min.", "r²SCAN single point with band energies, 2 runs (12 atoms, bands at 1 k-point): 8 s (36 k-points) and 9 s (75 k-points) on 4 vCPUs (Intel Xeon).", "HSE06 single point, 4 runs: from 6 s (12 atoms, 36 k-points) to 42 s (36 atoms, 9 k-points, cell with vacuum) on 16 vCPUs, summing to 1.8 min.", "Together these used 6.3 vCPU-hours.", "These runs were for 3 cuts of its faces together."]}}